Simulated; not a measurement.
{"formula": "C4H18B12", "space_group": "C2/c", "property": "electric field gradients and quadrupole couplings", "method": {"name": "r²SCAN+rVV10", "program": "dft", "known_error": "In our tests on 74 crystals, 83 quadrupole couplings of various elements lay typically 10% from the measured ones, and within 25% four times in five, though small ones can be far off."}, "notes": ["The gradients are for atoms at rest. Vzz is the tensor's principal value of largest size. A coupling is the size of eQVzz/h, for the isotope's tabulated quadrupole moment Q (Stone, IAEA, INDC(NDS)-0833, 2021). A site's number counts its element's sites in the structure's order.", "Our tests had no ²H. Where water or a CH₃, NH₃ or NH₄ group turns, a measured coupling is an average, and can be far smaller.", "The remaining notes are on the crystal's structure and ground state.", "In a crystal of molecules, the gap in r²SCAN+rVV10 was typically 35 to 45% narrower than by G₀W₀ in our tests."], "caution": "Some of these results are doubtful; see the notes after them.", "values": {"sites": {"C1": {"Vzz_1e21_V_per_m2": 2.06, "asymmetry": 0.15}, "C2": {"Vzz_1e21_V_per_m2": 1.89, "asymmetry": 0.21}, "H1": {"Vzz_1e21_V_per_m2": 2.01, "asymmetry": 0.04, "isotope": "2H", "quadrupole_coupling_size_MHz": 0.139, "highest_NQR_line_MHz": 0.105}, "H2": {"Vzz_1e21_V_per_m2": 2.02, "asymmetry": 0.03, "isotope": "2H", "quadrupole_coupling_size_MHz": 0.14, "highest_NQR_line_MHz": 0.106}, "H3": {"Vzz_1e21_V_per_m2": 2.02, "asymmetry": 0.03, "isotope": "2H", "quadrupole_coupling_size_MHz": 0.139, "highest_NQR_line_MHz": 0.106}, "H4": {"Vzz_1e21_V_per_m2": 2.04, "asymmetry": 0.03, "isotope": "2H", "quadrupole_coupling_size_MHz": 0.141, "highest_NQR_line_MHz": 0.107}, "H5": {"Vzz_1e21_V_per_m2": 2.03, "asymmetry": 0.04, "isotope": "2H", "quadrupole_coupling_size_MHz": 0.14, "highest_NQR_line_MHz": 0.107}, "H6": {"Vzz_1e21_V_per_m2": 2.79, "asymmetry": 0.05, "isotope": "2H", "quadrupole_coupling_size_MHz": 0.193, "highest_NQR_line_MHz": 0.147}, "H7": {"Vzz_1e21_V_per_m2": 2.77, "asymmetry": 0.05, "isotope": "2H", "quadrupole_coupling_size_MHz": 0.192, "highest_NQR_line_MHz": 0.146}, "H8": {"Vzz_1e21_V_per_m2": 2.01, "asymmetry": 0.01, "isotope": "2H", "quadrupole_coupling_size_MHz": 0.139, "highest_NQR_line_MHz": 0.105}, "H9": {"Vzz_1e21_V_per_m2": 2.79, "asymmetry": 0.05, "isotope": "2H", "quadrupole_coupling_size_MHz": 0.193, "highest_NQR_line_MHz": 0.147}, "B1": {"Vzz_1e21_V_per_m2": -1.53, "asymmetry": 0.95, "Vzz_axis": "towards a neighbouring H", "isotope": "11B", "quadrupole_coupling_size_MHz": 1.5, "highest_NQR_line_MHz": 0.856}, "B2": {"Vzz_1e21_V_per_m2": -1.85, "asymmetry": 0.67, "Vzz_axis": "towards a neighbouring H", "isotope": "11B", "quadrupole_coupling_size_MHz": 1.82, "highest_NQR_line_MHz": 0.976}, "B3": {"Vzz_1e21_V_per_m2": 1.32, "asymmetry": 0.77, "Vzz_axis": "at 86° to the line to its nearest atom, an H", "isotope": "11B", "quadrupole_coupling_size_MHz": 1.3, "highest_NQR_line_MHz": 0.709}, "B4": {"Vzz_1e21_V_per_m2": 1.57, "asymmetry": 0.64, "Vzz_axis": "at 85° to the line to its nearest atom, an H", "isotope": "11B", "quadrupole_coupling_size_MHz": 1.54, "highest_NQR_line_MHz": 0.82}, "B5": {"Vzz_1e21_V_per_m2": 1.59, "asymmetry": 0.84, "Vzz_axis": "at 85° to the line to its nearest atom, an H", "isotope": "11B", "quadrupole_coupling_size_MHz": 1.56, "highest_NQR_line_MHz": 0.867}, "B6": {"Vzz_1e21_V_per_m2": -1.53, "asymmetry": 0.57, "Vzz_axis": "at 16° to the line to its nearest atom, an H", "isotope": "11B", "quadrupole_coupling_size_MHz": 1.5, "highest_NQR_line_MHz": 0.79}}}, "structure": {"cell": {"a": 14.534, "b": 7.452, "c": 11.58, "beta": 114.41}, "sites": [["C", "8f", 0.101, 0.0751, 0.3068], ["C", "8f", 0.1883, 0.0545, 0.8683], ["H", "8f", -0.0014, 0.1286, 0.6255], ["H", "8f", 0.0853, 0.4929, 0.1125], ["H", "8f", 0.1016, 0.2209, 0.5094], ["H", "8f", 0.0968, 0.4154, 0.8779], ["H", "8f", 0.1334, 0.1205, 0.1144], ["H", "8f", 0.2092, 0.0612, 0.9702], ["H", "8f", 0.1664, 0.1887, 0.8291], ["H", "8f", 0.2262, 0.3084, 0.3643], ["H", "8f", 0.254, -0.0103, 0.3537], ["B", "8f", 0.0005, 0.0118, 0.1739], ["B", "8f", 0.0544, 0.2354, 0.3985], ["B", "8f", 0.0564, 0.4543, 0.3202], ["B", "8f", 0.0568, 0.3971, 0.1729], ["B", "8f", 0.0835, 0.8277, 0.667], ["B", "8f", 0.1374, 0.2881, 0.3125]], "relaxed_in": "r²SCAN+rVV10", "starting_structure": "a measured one from the Crystallography Open Database"}, "ground_state": {"method": "r²SCAN+rVV10", "program": "dft", "energy_above_hull_meV_per_atom": 48, "magnetic_order": "none"}, "notes_on_the_results": {"notes": ["By Löwdin's projections, B2's p orbital along the axis of Vzz holds 0.97 electrons, and the two across it 0.66 each on average; B4's p orbital along the axis of Vzz holds 0.63 electrons, and the two across it 0.88 each on average; B5's p orbital along the axis of Vzz holds 0.59 electrons, and the two across it 0.87 each on average. These counts move charge from anions to cations, so they compare only between sites with like neighbours, and to about 0.03 electron. In our tests such counts followed large changes of a gradient, but not always those of about 10%.", "Where the asymmetry is near 1, Vzz's sign and axis say little.", "The remaining notes are on the crystal's structure and ground state.", "Its volume ends 8% smaller than in the measured structure from which it began. The calculation leaves out thermal and zero-point expansion."]}, "run_times": {"this_property": ["r²SCAN+rVV10 single point with electric field gradients (68 atoms, 72 k-points): 19 s on 16 vCPUs (AMD EPYC).", "r²SCAN+rVV10 single point (68 atoms, 72 k-points): 24 s on 16 vCPUs (AMD EPYC).", "Together these used 11 vCPU-minutes."]}}